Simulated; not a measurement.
{"formula": "Al5S8", "space_group": "F-43m", "property": "magnetic ground state among collinear orders", "method": {"name": "r²SCAN", "program": "dft", "known_error": "On metals with no moment on V to Ni or in an f shell in our tests, it told rightly whether a magnet has a net moment or is an antiferromagnet in 4 of 7, gave moments to 7 of 18 that have no magnetic order, and made weak magnets' moments several times too large. Its competing phases and elements may have used any of our builds. Put on one zero, their energies agreed within 0.13 meV per atom in nine of ten, but about one magnetic run in fifty ended in another state."}, "notes": ["The moments are spins alone, and a site's is that within a sphere whose radius is about 0.4 of its atom's shortest bond.", "A label such as S2 counts that element's sites, in the structure's order."], "caution": "Some of these results are doubtful; see the notes after them.", "values": {"magnetic_order": "ferromagnetic", "kind_of_order_is_decided_in_this_method": true, "net_moment_μB_per_formula_unit": 0.99, "magnetisation_T": 0.048, "site_moments_μB": {"S2": 0.16}, "spin_polarisation_at_fermi_level_percent": -77, "list_of_orders": [{"order": "parallel spins", "energy_meV_per_magnetic_atom": 0}, {"order": "no moments", "energy_meV_per_magnetic_atom": 3.0}]}, "structure": {"cell": {"a": 9.891}, "sites": [["Al", "4a", 0, 0, 0], ["Al", "16e", 0.3827, 0.3827, 0.3827], ["S", "16e", 0.1334, 0.1334, 0.1334], ["S", "16e", 0.6205, 0.6205, 0.6205]], "relaxed_in": "r²SCAN", "starting_structure": "a calculated one from the Alexandria database"}, "ground_state": {"method": "r²SCAN", "program": "dft", "energy_above_hull_meV_per_atom": 75}, "notes_on_the_results": {"notes": ["By their coarse meshes of k-points, the list's energies can be several meV off.", "The polarisation is averaged over about 0.1 eV, and is negative since it favours the minority spin.", "DFT often gives a metal weak moments that the real one lacks, so this one's may not be real.", "This is the lowest state found from seven collinear starts. The list's distances and energies, per magnetic atom, are from rougher runs with fewer k-points, on the structure relaxed from parallel spins. With the two compared states relaxed and with the full k-points, the best other state lies 5.4 meV per magnetic atom higher. The atoms that count as magnetic here are half of the S.", "The majority spin has a gap of 2.61 eV, with the Fermi level within 0.05 eV of its lower edge."]}}